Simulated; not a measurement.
{"formula": "LiLa4NiO8", "space_group": "Cmmm", "property": "lattice thermal conductivity", "of": {"temperature_K": 300}, "method": {"name": "the phonons' Boltzmann equation with three-phonon, four-phonon and isotope scattering but none by spins, and wave-like tunnelling between branches, on forces from r²SCAN+U", "program": "The DFT code, phono3py 4.13 and FourPhonon 1.3, with our own scripts for the force constants", "known_error": "In our tests near 300 K, some in PBEsol, crystals that were too anharmonic for this method or had imaginary modes came out at 0.3 to 4 times the measured value."}, "notes": ["The crystal is taken as perfectly ordered, and any mixing of its elements on one kind of site, as in a solid solution, would usually lower the conductivity, and greatly if their masses differ widely.", "An element's sites are numbered in the order in which the structure lists them.", "Wavevectors q are in the reciprocal axes of the conventional cell. After ≡ comes the shortest equivalent one.", "The remaining notes are on the crystal's structure and ground state.", "In our tests on oxides, the gap in r²SCAN with a U missed measured ones by 0.5 eV on average, and was about as often too wide as too narrow.", "r²SCAN+U can choose the wrong magnetic order, or give one to a crystal that really has none."], "caution": "Some of these results are doubtful; see the notes after them.", "values": {"conductivity_W_per_m_K": null}, "structure": {"cell": {"a": 5.312, "b": 12.866, "c": 5.315}, "sites": [["Li", "2a", 0, 0, 0], ["La", "4i", 0, 0.3628, 0], ["La", "4j", 0, 0.1364, 0.5], ["Ni", "2c", 0.5, 0, 0.5], ["O", "4i", 0, 0.1799, 0], ["O", "4j", 0, 0.3244, 0.5], ["O", "8o", 0.2543, 0, 0.2565]], "relaxed_in": "r²SCAN+U (U = 2.4 eV on Ni)", "starting_structure": "a calculated one from the Materials Project"}, "ground_state": {"method": "r²SCAN+U", "program": "dft", "energy_above_hull_meV_per_atom": 0, "magnetic_order": "antiferromagnetic"}, "notes_on_the_results": {"notes": ["The conductivity isn't settled, since at 300 K the calculated widths of its phonons are on average 10.4% of their frequencies, and we trust this perturbation theory only up to 8%. Without four-phonon scattering, whose calculated rates are unsure once they are so high, the mean width would be 3.8%. The fitted force constants give no imaginary phonon.", "The solution itself came to 2.42 W/(m K), as a mean over directions. That and the figures below may be far off, and count as no values. In our tests, crystals that were too anharmonic mostly came out at 0.4 to 0.9 times their measured conductivities, but CuI at 4 times. The force constants were fitted to the forces in 50 randomly displaced supercells, with Born charges found by perturbation theory with PBEsol+U, on the crystal as relaxed in that, with a U of 6.2 eV on Ni.", "By direction, the solution came to 2.34 W/(m K) along a, 2.65 along b and 2.28 along c.", "The forces are those of the antiferromagnetic state that was calculated, at 0 K. Its spins or orbitals then have less symmetry than the crystal, so the fit averages the force constants over their domains, and misses the harmonic forces by 1.1%. Heat that the spins carry is left out, and so is their scattering of phonons. That scattering would lower the lattice's part, above all where the spins are disordered. In our test at 300 K, MnF₂, MnO and MnTe, and NiO and Fe₂O₃ with a U, came out at 0.7 to 1.4 times their measured conductivities, but Cr₂O₃ at 3.4 times.", "The heat capacity is 2.63 MJ/(m³ K). In displacements as large as classical thermal motion's, the cubic forces are 13% of the harmonic ones. The strongest bonds set that figure, which says little of a loosely held atom. Over all the modes, most of which carry little heat, the phonons' widths are on average 10.4% of their frequencies, and would be 3.8% without four-phonon scattering. Four-phonon collisions make 28% of the scattering of those that carry the heat.", "Half of the heat is carried by phonons below 75 cm⁻¹, and nine tenths below 464, in a spectrum that reaches 727. Half is carried by free paths of over 3.9 nm, in modes that hold 0.93% of the heat capacity. Half is carried by phonons that are faster than 3.1 km/s, and half by those that live longer than 1.5 ps. These medians follow whichever modes still carry the heat, so more scattering can raise them.", "By frequency, in steps of 100 cm⁻¹ from zero, the shares of the heat are 56, 13, 8, 9, 7 and 3%, with 4% above 600. By branch, counted from the lowest at each wavevector, the first 6 carry 16, 20, 2, 16, 2 and 2%, and the other 36 together 43%.", "These are the 8 modes with the largest shares of the heat on this mesh of 486 wavevectors, each with its number of equivalent wavevectors, its frequency, speed and lifetime, and their joint share: branch 1 at q = (1/9, 0, 0), ×2, 25 cm⁻¹, 3.5 km/s, 52 ps, 5.5%; branch 2 at q = (0, 0, 1/9), ×2, 26 cm⁻¹, 3.7 km/s, 34 ps, 4.1%; branch 4 at q = (0, 1/3, 0), ×2, 55 cm⁻¹, 6.2 km/s, 8.8 ps, 3.8%; branch 2 at q = (0, 1/3, 0), ×2, 29 cm⁻¹, 3.2 km/s, 29 ps, 3.3%; branch 2 at q = (0, 1/3, 1/9), ×4, 39 cm⁻¹, 3.3 km/s, 16 ps, 3.1%; branch 4 at q = (1/9, 0, 0), ×2, 41 cm⁻¹, 5.6 km/s, 11 ps, 2.9%; branch 4 at q = (1/9, 0, 1/9), ×4, 61 cm⁻¹, 5.9 km/s, 5.1 ps, 2.7%; branch 2 at q = (1/9, 0, 1/9), ×4, 35 cm⁻¹, 3.5 km/s, 12 ps, 2.2%. The modes nearest Γ also stand for the longer waves that the mesh misses, so their shares, and those of the lowest frequencies, depend on the mesh. The four-phonon rates are sampled at random, so the lifetime and share of a mode that is scattered mostly that way can be far off.", "It would be 51% higher without four-phonon scattering, 1% higher with one isotope of each element, and 1% lower by relaxation times, which treat every collision as resisting the flow. Tunnelling between modes gives 25% of it, or 0.61 W/(m K), which is left out of the shares of the heat above. Our own correction for the longest sound waves, which phono3py's mesh samples poorly, gives 12% of the conductivity. In grains of 100 nm, whose walls scatter every phonon, it is 2.07 W/(m K), or 86% as much. That includes 0.61 W/(m K) of tunnelling, which was calculated again with the walls' scattering added to the modes' widths. Of the heat in those grains, tunnelling aside, half is carried below 116 cm⁻¹ and nine tenths below 485, and the lowest three branches carry 29%. With tunnelling, the conductivity within such a grain is 1.95 W/(m K) along a, 2.32 along b and 1.93 along c. Tunnelling isn't calculated again for the mean values without four-phonon scattering and with one isotope of each element, but is held at 0.61 W/(m K).", "By the fitted force constants, the lowest optical mode at Γ is 25 cm⁻¹, moving the atoms mostly along c, with 54% of its kinetic energy on O (35% on O1 and 11% on O2) and 46% on La (46% on La2); and the lowest mode of the waves that double the cell, at q = (1, 0, 1/2) ≡ (0, 1, 1/2), is 53 cm⁻¹, with 80% of its kinetic energy on La (70% on La2 and 10% on La1) and 15% on Li. Under 40 cm⁻¹ the fit can be off by tens of cm⁻¹, and can hide a weak instability. A mode can be low because its atoms are heavy, so these shares needn't show which atom is held most loosely.", "At 300 K its phonons are strongly damped. Heat then also shifts their frequencies, which is left out, and can change the value by a third or more.", "A separate calculation of its harmonic spectrum, by frozen waves, found no imaginary mode at its own wavevectors."]}, "run_times": {"this_property": ["Drawing of randomly displaced supercells: 3 s on 4 vCPUs (AMD EPYC).", "r²SCAN+U single point, 54 runs (spin-polarised): from 28 s (84 atoms, 4 k-points) to 3.2 min (140 atoms, 2×2×2 k-mesh) on 16 vCPUs (AMD EPYC), summing to 57 min.", "PBEsol+U single point, 2 runs (28 atoms, 36 k-points, spin-polarised): 22 to 31 s each on 4 vCPUs.", "PBEsol+U single point (28 atoms, 120 k-points, spin-polarised): 22 s on 16 vCPUs (AMD EPYC).", "PBEsol+U search for the lowest filling of the orbitals (28 atoms, 12 k-points, spin-polarised, light settings): 46 s on 4 vCPUs (AMD EPYC).", "PBEsol+U relaxation (28 atoms, 36 k-points, spin-polarised, 6 steps): 19 s on 16 vCPUs (AMD EPYC).", "PBEsol+U single point with band energies, 2 runs (28 atoms, 120 k-points, spin-polarised): 22 s (bands at 20 k-points) and 34 s (bands at 48 k-points) on 16 vCPUs (AMD EPYC).", "PBEsol+U DFPT permittivity and Born charges with their ground state (28 atoms, 45 k-points, further k-points of its own for the field's response, spin-polarised): 73 s on 16 vCPUs (AMD EPYC).", "phono3py and FourPhonon, phonon Boltzmann transport with three-phonon scattering and randomly sampled four-phonon processes, after a fit of force constants to given forces (14 atoms, 486 three-phonon q-points): 3.7 min on 16 vCPUs (AMD EPYC).", "Together these used 17 vCPU-hours."]}}